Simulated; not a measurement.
{"reaction": "AsH2(NEt2) → AsH + HNEt2", "what": "Reductive elimination of H–NEt2 from (diethylamino)arsine, in the gas", "ligands": {"NEt2": "diethylamido"}, "about": "Each species is calculated as one uncharged molecule in vacuum, in its lowest form found, whatever its form in a real solid, liquid or vapour. Molecules are chosen to fill series, and some have never been made.", "series": ["Reductive elimination of H–NEt2 from MH2(NEt2), in the gas", "Reductive elimination of H–X from AsH2X, in the gas"], "method": {"program": "The DFT code, in Gaussian basis sets, with all electrons and scalar relativity (X2C).", "structures": "Shapes, conformers and spins were searched with the learned potential OrbMol-v2. The lowest few of each spin were then relaxed in PBE0-D3(BJ), which also gave the harmonic vibrations. That used x2c-TZVPPall on C and H, and the energies' basis on other atoms.", "energies": "Single points on those structures, each with a search for lower electronic states, in x2c-TZVPPall (quadruple zeta from K on) with added diffuse functions, and with no counterpoise correction. Open shells are unrestricted, and so is a singlet where that lowers it. Each species has the spin that is lowest in ωB97M-V, which is the main method. ωB97M(2) is a double hybrid.", "CCSD(T)": "On restricted Hartree–Fock orbitals, in x2c-TZVPPall, plus MP2's change on going to x2c-QZVPPall with added diffuse functions. Hf to Hg instead have cc-pwCVTZ-PP and cc-pwCVQZ-PP, with core potentials. The valence is correlated, with any shells just under it, and the rest is frozen. It isn't extrapolated to a complete basis.", "thermal_terms": "An ideal gas at 1 bar, of rigid rotors with PBE0-D3(BJ)'s unscaled harmonic vibrations. The entropy of modes under about 100 cm⁻¹ is damped by Grimme's formula. Only one conformer counts, so entropies and free energies of floppy molecules are rough. All the methods share these terms, and the spin–orbit shift.", "charges_and_bond_orders": "Intrinsic charges and spin populations come from the DFT code's own form of intrinsic atomic orbitals, and bond orders are Wiberg–Mayer indices in similar orbitals.", "spin_orbit_coupling": "Only degenerate radicals' first-order lowering is counted, from their PBE0 orbitals, or for a free atom from the DFT code's built-in PBE atom."}, "check_against_measurements": "This reaction counts as unchecked, as the check had too few cases like it. On 16 measured enthalpies of reductive elimination (of H2, CH4, SiH4 or a halogen, mostly from groups 13 and 14), ωB97M-V is off by a mean of 11 kJ/mol (3.7%), and passes the marks that were set beforehand.", "check_of_the_search": "Of 139 random reactions that were searched again, with 2.5 times the effort and other random starts, 0 of 263 species and 2 of 32 saddles came out over 4 kJ/mol lower. The largest fall in a barrier was 41 kJ/mol (13%). The reaction enthalpies moved by a mean of 0.1 kJ/mol (0.04%). That leaves out 1 whose repeat hadn't ended.", "products_less_reactants": {"enthalpy_at_298_K_kJ_per_mol": {"ωB97M-V": 115.3, "PBE0-D3(BJ)": 119.0, "r²SCAN-D4": 116.7, "ωB97M(2)": 125.0, "CCSD(T)": 116.9}, "agreement": "The 5 values agree on its sign. They span 10 kJ/mol, or 8% of ωB97M-V's.", "its_parts_kJ_per_mol": {"ωB97M-V electronic energy": 113.0, "spin–orbit shift": -0.7, "PBE0-D3(BJ) zero-point energy": -1.1, "heating to 298 K": 4.2}, "PBE0-D3(BJ)_entropy_at_298_K_J_per_mol_K": 153, "ωB97M-V_Gibbs_energy_at_1_bar_kJ_per_mol": {"298 K": 70, "500 K": 39, "700 K": 8}, "D3(BJ)_dispersion's_part_of_PBE0's_value_kJ_per_mol": 14.4}, "barrier": {"path": "One step, in the reactant's spin, in which a hydrogen moves from the centre to the ligand, which leaves. No other mechanism was searched, and one may be faster. No saddle in the product's spin was searched, nor the crossing to it, so the real rate may be higher or lower by powers of ten.", "search": "It's the lowest found in 32 tries with the learned potential OrbMol-v2, refined in PBE0-D3(BJ). Only the potential's own saddle, which lies close by, was followed downhill to both sides.", "check_against_measurements": "This reaction counts as unchecked, as the check had too few cases like it. A check on 9 measured activation energies (of β-hydride elimination from alkyls of B, Al and Ga, and of the decay of SiH4, Si2H6 and GeH4) missed its marks, as only 5 gave a saddle in PBE0. With ωB97M-V added for such saddles, 9 of the same cases give one, and ωB97M-V is off by a mean of 10 kJ/mol (6.3%), and most on Si2H6, whose saddle lies under its products. Its changes between like molecules are 83% off, and too few are clear for a verdict.", "notes": ["The saddle is a singlet, and leads to products of that spin or to their complex. Reaching the triplet product needs a change of spin, and a saddle in that spin may lie lower."], "from_the_separate_reactants_to_the_saddle_without_tunnelling": {"enthalpy_at_298_K_kJ_per_mol": {"ωB97M-V": 173.2, "PBE0-D3(BJ)": 163.4, "r²SCAN-D4": 156.9, "ωB97M(2)": 171.7, "CCSD(T)": 167.1}, "agreement": "The 5 values agree on its sign. They span 16 kJ/mol, or 9% of ωB97M-V's.", "its_parts_kJ_per_mol": {"ωB97M-V electronic energy": 179.3, "spin–orbit shift": 0.0, "PBE0-D3(BJ) zero-point energy": -5.8, "heating to 298 K": -0.4}, "PBE0-D3(BJ)_entropy_at_298_K_J_per_mol_K": -2, "ωB97M-V_Gibbs_energy_at_1_bar_kJ_per_mol": {"298 K": 174, "500 K": 174, "700 K": 175}, "D3(BJ)_dispersion's_part_of_PBE0's_value_kJ_per_mol": -0.2}, "saddle_in_PBE0-D3(BJ)": {"imaginary_wavenumber_cm⁻¹": 1489, "breaking": [{"bond": "As–H", "length_Å": 1.634, "order": 0.64}, {"bond": "As–N", "length_Å": 2.029, "order": 0.88}], "forming": [{"bond": "N–H", "length_Å": 1.405, "order": 0.31}], "moving_hydrogen's_intrinsic_charge_e": 0.18, "centre's_intrinsic_charge_e": -0.03, "atoms_Å": "As 0.000 0.000 0.000; H -1.210 0.713 0.592; H -0.939 -1.332 -0.117; C -1.876 1.218 -2.610; C -2.278 -0.056 -1.891; N -1.166 -0.859 -1.421; C -0.293 -1.458 -2.409; C -1.006 -2.435 -3.323; H -2.757 1.820 -2.838; H -1.363 1.007 -3.550; H -1.208 1.819 -1.987; H -2.891 0.184 -1.019; H -2.899 -0.680 -2.541; H 0.222 -0.686 -2.999; H 0.492 -1.986 -1.855; H -1.734 -1.937 -3.966; H -1.528 -3.198 -2.742; H -0.283 -2.933 -3.971"}}, "rates": {"method": "Transition-state theory for this one path, with no tunnelling or recrossing. It's capped where the step or its reverse would outrun the collisions of hard spheres 5 Å across. No saddle in the product's spin was searched, nor the crossing to it, so the real rate may be higher or lower by powers of ten. It's the forward rate alone, in the high-pressure limit, so a small molecule at a reactor's pressure can be far slower, and a surface far faster. The rates aren't checked against measurements, and an error of 10 kJ/mol changes one 8-fold at 300 °C. The methods share their entropies, whose error can be tenfold too, and isn't in the spread.", "200 °C": {"log10_of_the_rate_per_s": {"ωB97M-V": -6.2, "PBE0-D3(BJ)": -5.1, "r²SCAN-D4": -4.4, "ωB97M(2)": -6.0, "CCSD(T)": -5.5}, "spread_across_methods_in_powers_of_ten": 1.8, "in_ωB97M-V": {"set_by": "the saddle", "ΔH_kJ_per_mol": 173, "log10_of_the_prefactor_of_exp(−ΔH/RT)_per_s": 12.8}}, "300 °C": {"log10_of_the_rate_per_s": {"ωB97M-V": -2.8, "PBE0-D3(BJ)": -1.9, "r²SCAN-D4": -1.3, "ωB97M(2)": -2.7, "CCSD(T)": -2.2}, "spread_across_methods_in_powers_of_ten": 1.5, "in_ωB97M-V": {"set_by": "the saddle", "ΔH_kJ_per_mol": 172, "log10_of_the_prefactor_of_exp(−ΔH/RT)_per_s": 12.9}}, "400 °C": {"log10_of_the_rate_per_s": {"ωB97M-V": -0.4, "PBE0-D3(BJ)": 0.4, "r²SCAN-D4": 0.9, "ωB97M(2)": -0.3, "CCSD(T)": 0.1}, "spread_across_methods_in_powers_of_ten": 1.3, "in_ωB97M-V": {"set_by": "the saddle", "ΔH_kJ_per_mol": 171, "log10_of_the_prefactor_of_exp(−ΔH/RT)_per_s": 12.9}}}, "species": [{"species": "AsH2(NEt2)", "name": "(diethylamino)arsine", "formula": "C4H12AsN", "spin": "singlet", "starts_relaxed": {"by the learned potential": 32, "by DFT, until clearly higher": 3}, "in_PBE0-D3(BJ)": {"bonds_to_the_centre": [{"ligand": "H", "count": 1, "distances_Å": {"As–H": 1.519}, "bond_order": 0.97, "relaxed_force_constant_N_per_m": 278, "ligand's_intrinsic_charge_e": -0.03}, {"ligand": "H", "count": 1, "distances_Å": {"As–H": 1.538}, "bond_order": 0.94, "relaxed_force_constant_N_per_m": 250, "ligand's_intrinsic_charge_e": -0.07}, {"ligand": "NEt2", "count": 1, "distances_Å": {"As–N": 1.851}, "bond_order": 0.93, "relaxed_force_constant_N_per_m": 286, "ligand's_intrinsic_charge_e": -0.25}], "angles_degrees": {"H–As–H": [91], "H–As–N": [97, 100]}, "centre's_charge_e": {"intrinsic": 0.35, "Bader": 1.04}, "dipole_moment_D": 0.95, "highest_filled_level_eV": -6.34, "orbital_gap_eV": 6.07, "zero_point_energy_kJ_per_mol": 406.5, "entropy_at_298_K_J_per_mol_K": 388, "strongest_harmonic_infrared_bands_[cm⁻¹,km/mol]": [[783, 53], [1225, 59], [2085, 145], [2192, 116], [3130, 74]], "atoms_Å": "As 0.000 0.000 0.000; H -0.125 1.460 0.402; H -1.447 -0.275 0.442; C -1.689 2.280 -1.844; C -1.512 0.839 -2.274; N -0.270 0.245 -1.814; C 0.159 -0.903 -2.599; C -0.755 -2.120 -2.556; H -2.574 2.704 -2.321; H -0.820 2.875 -2.130; H -1.823 2.367 -0.765; H -2.392 0.256 -1.958; H -1.493 0.799 -3.370; H 0.270 -0.567 -3.636; H 1.158 -1.188 -2.258; H -1.752 -1.889 -2.934; H -0.860 -2.496 -1.535; H -0.346 -2.928 -3.168"}}, {"species": "AsH", "name": "arsenic monohydride", "formula": "HAs", "spin": "triplet", "⟨S²⟩_in_ωB97M-V": 2.004, "spins_tried": ["singlet", "triplet"], "starts_relaxed": {"by the learned potential": 18, "by DFT, until clearly higher": 2}, "in_PBE0-D3(BJ)": {"bonds_to_the_centre": [{"ligand": "H", "count": 1, "distances_Å": {"As–H": 1.528}, "bond_order": 1.0, "relaxed_force_constant_N_per_m": 274, "ligand's_intrinsic_charge_e": -0.01}], "centre's_charge_e": {"intrinsic": 0.01, "Bader": 0.28}, "centre's_intrinsic_spin_population": 2.05, "dipole_moment_D": 0.14, "highest_filled_level_eV": -6.99, "orbital_gap_eV": 4.14, "zero_point_energy_kJ_per_mol": 12.9, "entropy_at_298_K_J_per_mol_K": 208, "strongest_harmonic_infrared_bands_[cm⁻¹,km/mol]": [[2162, 119]], "atoms_Å": "As 0.000 0.000 0.000; H -1.428 -0.419 0.349"}}, {"species": "HNEt2", "name": "diethylamine", "formula": "C4H11N", "smiles": "CCNCC", "spin": "singlet"}], "run_times": ["search over shapes, conformers and spins, with the learned potential OrbMol-v2, 3 runs (2 to 18 atoms): 13 to 111 s each on 4 vCPUs (AMD EPYC).", "PBE0-D3(BJ) relaxations and vibrations, in the DFT code (18 atoms): 183 s on 8 vCPUs (AMD EPYC).", "single points in four functionals, with PBE0's charges and bond orders, in the DFT code, 2 runs (18 atoms): 79 to 105 s each on 8 vCPUs (AMD EPYC).", "PBE0-D3(BJ) relaxations and vibrations, in the DFT code, 2 runs (2 to 16 atoms): 11 to 40 s each on 4 vCPUs (AMD EPYC).", "single points in four functionals, with PBE0's charges and bond orders, in the DFT code, 2 runs (2 to 16 atoms): 10 to 66 s each on 4 vCPUs (AMD EPYC).", "CCSD(T) in a triple-zeta basis, and MP2 in a quadruple-zeta one, in the DFT code, 3 runs (16 to 18 atoms): 30 to 205 s each on 16 vCPUs (AMD EPYC).", "CCSD(T) in a triple-zeta basis, and MP2 in a quadruple-zeta one, in the DFT code (2 atoms): 4 s on 4 vCPUs (AMD EPYC).", "search for the saddle point, with the learned potential OrbMol-v2 (18 atoms): 234 s on 4 vCPUs (AMD EPYC).", "PBE0-D3(BJ) saddle search and vibrations, in the DFT code (18 atoms): 83 s on 8 vCPUs (AMD EPYC)."]}